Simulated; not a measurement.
{"formula": "BaMg3", "space_group": "Cmcm", "property": "electric field gradients and quadrupole couplings", "method": {"name": "r²SCAN", "program": "dft", "known_error": "In our tests on 74 crystals, 83 quadrupole couplings of various elements lay typically 10% from the measured ones, and within 25% four times in five, though small ones can be far off."}, "notes": ["The gradients are for atoms at rest. Vzz is the tensor's principal value of largest size. A coupling is the size of eQVzz/h, for the isotope's tabulated quadrupole moment Q (Stone, IAEA, INDC(NDS)-0833, 2021). A site's number counts its element's sites in the structure's order."], "caution": "Some of these results are doubtful; see the notes after them.", "values": {"sites": {"Ba": {"Vzz_1e21_V_per_m2": -5.35, "asymmetry": 0.22, "isotope": "137Ba", "quadrupole_coupling_size_MHz": 30.5, "highest_NQR_line_MHz": 15.4}, "Mg1": {"Vzz_1e21_V_per_m2": 1.48, "asymmetry": 0.12, "Vzz_axis": "along b (towards a neighbouring Ba)", "isotope": "25Mg", "quadrupole_coupling_size_MHz": 7.11, "highest_NQR_line_MHz": 2.13}, "Mg2": {"Vzz_1e21_V_per_m2": -0.7, "asymmetry": 0.76, "Vzz_axis": "at 14° to its shortest bond (to Mg)", "isotope": "25Mg", "quadrupole_coupling_size_MHz": 3.37, "highest_NQR_line_MHz": 0.927}}}, "structure": {"cell": {"a": 5.299, "b": 11.762, "c": 8.357}, "sites": [["Ba", "4c", 0, 0.0749, 0.25], ["Mg", "4c", 0, 0.7809, 0.25], ["Mg", "8f", 0, 0.3628, 0.0635]], "relaxed_in": "r²SCAN", "starting_structure": "a calculated one from the Alexandria database"}, "ground_state": {"method": "r²SCAN", "program": "dft", "energy_above_hull_meV_per_atom": 71, "magnetic_order": "none"}, "notes_on_the_results": {"notes": ["At Ba, a coarser mesh of k-points may change the gradient by up to a quarter, or by 0.04 × 10²¹ V/m² where it is small.", "The remaining notes are on the crystal's structure and ground state.", "Learned potentials relaxed some other structures of this formula and put them higher, and DFT didn't calculate them, so one may still be lower."]}, "run_times": {"this_property": ["r²SCAN single point with electric field gradients, 2 runs (8 atoms): 9 s (800 k-points) and 13 s (1,470 k-points) on 16 vCPUs (AMD EPYC)."]}}